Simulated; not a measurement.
{"formula": "C3H6N4O3", "space_group": "C2/c", "property": "Bader charges", "method": {"name": "r²SCAN+rVV10, with Bader's analysis of the density", "program": "our DFT code", "known_error": "In our tests on over 100 crystals, our DFT code's and VASP's mean charges of an element differed by 0.01 e in the median, and by about 0.3 e at most, in perchlorates, where our DFT code's match a calculation with all the electrons."}, "notes": ["A Bader charge is not an oxidation state: in a salt it's usually smaller, and in an alloy it also counts how the atoms share the space.", "Our own script averages the atoms' charges, and gives any maximum of the density on a bond between two like atoms of a non-metal or metalloid to those atoms.", "The remaining notes are on the crystal's structure and ground state.", "In a crystal of molecules, the gap in r²SCAN+rVV10 was typically 35 to 45% narrower than by G₀W₀ in our tests."], "values": {"mean_charges_e": {"C": 2.01, "H": 0.51, "O": -1.27, "N": -1.33}, "mean_basin_volumes_Å3": {"C": 3.9, "H": 2.4, "O": 15.8, "N": 14.0}}, "structure": {"cell": {"a": 7.021, "b": 7.061, "c": 20.921, "beta": 92.83}, "sites": [["C", "8f", 0.0068, 0.2005, 0.1256], ["C", "8f", 0.0907, 0.0877, 0.9373], ["C", "8f", 0.168, 0.4141, 0.2054], ["H", "8f", 0.0256, 0.4289, 0.6354], ["H", "8f", 0.1442, 0.057, 0.6216], ["H", "8f", 0.1356, 0.3041, 0.7005], ["H", "8f", 0.1799, 0.4197, 0.0015], ["H", "8f", 0.1889, 0.1267, 0.2018], ["H", "8f", 0.2707, 0.1341, 0.4574], ["O", "8f", 0.0498, 0.2573, 0.9448], ["O", "8f", 0.1068, 0.3137, 0.3992], ["O", "8f", 0.2334, 0.0869, 0.7432], ["N", "8f", 0.0241, 0.0145, 0.1069], ["N", "8f", 0.1, 0.4285, 0.6782], ["N", "8f", 0.1327, 0.2408, 0.1763], ["N", "8f", 0.2351, 0.0008, 0.9679]], "relaxed_in": "r²SCAN+rVV10", "starting_structure": "a measured one from the Crystallography Open Database"}, "ground_state": {"method": "r²SCAN+rVV10", "program": "our DFT code", "energy_above_hull_meV_per_atom": 5, "magnetic_order": "none"}, "notes_on_the_results": {"notes": ["The remaining notes are on the crystal's structure and ground state.", "Its volume ends 7% smaller than in the measured structure from which it began. The calculation leaves out thermal and zero-point expansion."]}, "run_times": {"this_property": ["Our DFT code, r²SCAN+rVV10 single point with Bader charges (64 atoms, 100 k-points): 35 s on 16 vCPUs (Intel Xeon)."]}}